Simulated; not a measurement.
{"formula": "Ni6OF11", "space_group": "P1", "property": "relaxed structure and formation energy", "method": {"name": "r²SCAN+U (U = 2.4 eV on Ni)", "program": "dft", "known_error": "On oxides and halides with a U in our tests, it missed measured formation enthalpies by 0.03 eV per atom and volumes by 1% on average. Its competing phases and elements may have used any of our builds. Put on one zero, their energies agreed within 0.13 meV per atom in nine of ten, but about one magnetic run in fifty ended in another state."}, "notes": ["A learned potential took the relaxation's first steps, and DFT finished it. No distortion of lower symmetry was looked for, except any that an order of spins or orbitals brings, so the crystal may be unstable against one.", "The hull is built from a list of measured and predicted phases of these elements, in the same method. Most of those were relaxed by a learned potential and then loosely by DFT, which in a few left the potential's cell as it was.", "The energies of the metals with a U, and of O₂, F₂ and Cl₂, each have a shift that is fitted to measured formation enthalpies.", "In our tests on fluorides of Cr and Co, the method favoured the metal's higher valence by about 0.2 eV per metal atom, which bears on the energy above the hull.", "A label such as Ni1 counts that element's sites, in the structure's order.", "The formation energy is relative to Ni's fitted energy, O₂'s fitted energy and F₂'s fitted energy.", "In our tests on five chlorides and bromides, the gap in r²SCAN with a U was up to 1.5 eV too narrow. We have tested no fluoride, whose gap may be several eV too narrow.", "r²SCAN+U can choose the wrong magnetic order, or give one to a crystal that really has none."], "values": {"formation_energy_eV_per_atom": -2.151, "energy_above_hull_meV_per_atom": 34, "band_gap_eV": 1.52, "density_g_per_cm3": 4.81, "volume_Å3_per_atom": 11.07, "magnetic_order": "antiferromagnetic", "kind_of_order_is_decided_in_this_method": true, "net_moment_μB_per_formula_unit": 0.0, "dimensions_of_bonding": 3, "is_polar": true, "nearest_neighbours_Å": {"Ni–O": 1.92, "Ni–F": 1.98}, "neighbours": {"Ni1, Ni2 and Ni6": "6 F at 1.98 to 2.02 Å [NiF₆ octahedron, angles 79 to 102°]", "Ni3, Ni4 and Ni5": "1 O at 1.92 to 1.94 Å and 5 F at 2.00 to 2.05 Å [NiOF₅ octahedron, angles 78 to 103°]", "O": "3 Ni (1 at 1.92 and 2 at 1.94 Å)", "F1, F2, F3, F4, F5, F6, F8, F9, F10 and F11": "3 Ni at 1.98 to 2.03 Å", "F7": "3 Ni (1 at 2.02, 1 at 2.03 and 1 at 2.05 Å)"}, "shortest_distances_of_other_pairs_Å": {"Ni–Ni": 2.99}, "lowest_mixture_of_other_formulas": [{"formula": "NiF2", "space_group": "P4_2/mnm", "share_of_atoms": 0.917, "formation_energy_eV_per_atom": -2.309, "structure_is_from": "the Materials Project"}, {"formula": "Ni7O8", "space_group": "Fm-3m", "share_of_atoms": 0.059, "formation_energy_eV_per_atom": -1.166, "structure_is_from": "our own calculations"}, {"formula": "O2", "share_of_atoms": 0.024}], "energy_above_that_mixture_meV_per_atom": 34}, "structure": {"cell": {"a": 4.657, "b": 5.569, "c": 7.704, "alpha": 86.16, "beta": 89.64, "gamma": 89.5}, "sites": [["Ni", "1a", 0, 0, 0], ["Ni", "1a", 0.0008, 0.6644, 0.3301], ["Ni", "1a", 0.0113, 0.326, 0.6612], ["Ni", "1a", 0.4919, 0.1667, 0.3393], ["Ni", "1a", 0.4949, 0.8405, 0.6634], ["Ni", "1a", 0.5042, 0.4976, 0.996], ["O", "1a", 0.305, 0.1289, 0.5644], ["F", "1a", 0.1958, 0.2989, 0.8976], ["F", "1a", 0.1996, 0.6302, 0.5628], ["F", "1a", 0.1984, 0.9633, 0.2309], ["F", "1a", 0.3047, 0.4647, 0.2286], ["F", "1a", 0.3044, 0.7972, 0.8977], ["F", "1a", 0.6942, 0.1989, 0.1045], ["F", "1a", 0.699, 0.5343, 0.7607], ["F", "1a", 0.7023, 0.8676, 0.4323], ["F", "1a", 0.8025, 0.0351, 0.7684], ["F", "1a", 0.805, 0.6996, 0.0975], ["F", "1a", 0.8046, 0.3672, 0.4321]], "relaxed_in": "r²SCAN+U (U = 2.4 eV on Ni)", "before_relaxation": {"source": "a calculated one from the Materials Project", "space_group": "P1", "cell": {"a": 4.698, "b": 5.634, "c": 7.789, "alpha": 86.4, "beta": 89.67, "gamma": 89.57}, "sites": [["Ni", "1a", 0, 0, 0], ["Ni", "1a", 0.0016, 0.6645, 0.3311], ["Ni", "1a", 0.0135, 0.3265, 0.6618], ["Ni", "1a", 0.4942, 0.1667, 0.3386], ["Ni", "1a", 0.4967, 0.8387, 0.664], ["Ni", "1a", 0.5057, 0.4978, 0.9965], ["O", "1a", 0.3073, 0.1285, 0.5644], ["F", "1a", 0.1971, 0.2976, 0.8984], ["F", "1a", 0.199, 0.6299, 0.5632], ["F", "1a", 0.1995, 0.9617, 0.2304], ["F", "1a", 0.3063, 0.4636, 0.2299], ["F", "1a", 0.306, 0.7968, 0.8977], ["F", "1a", 0.695, 0.2002, 0.1043], ["F", "1a", 0.7007, 0.5349, 0.7617], ["F", "1a", 0.7011, 0.8678, 0.4328], ["F", "1a", 0.8058, 0.0355, 0.7672], ["F", "1a", 0.8061, 0.7007, 0.0987], ["F", "1a", 0.8068, 0.3672, 0.4331]]}}, "notes_on_the_results": {"notes": ["Through their 6 F, Ni1, Ni2 and Ni6 each share edges with 2 Ni, and corners with 8 Ni (Ni–F–Ni 127 to 132°). Through their 1 O and 5 F, Ni3 to Ni5 each share edges with 2 Ni, and corners with 8 Ni (Ni–O/F–Ni 127 to 132°).", "Another structure of this formula, one from the Materials Project in space group Amm2, is level with the crystal, and has nearly the same volume.", "Occupations of the d shells' natural orbitals, out of 1 for each spin, with U = 2.4 eV on Ni: Ni1, majority 1.00 × 5 and minority 1.00 × 3, 0.10 × 2; Ni2, majority 1.00 × 5 and minority 1.00 × 3, 0.10 × 2; Ni3, majority 1.00 × 5 and minority 1.00 × 2, 0.92, 0.14, 0.10; Ni4, majority 1.00 × 5 and minority 1.00 × 2, 0.93, 0.14, 0.10. Other sites are left out.", "Whether the band gap is direct is left open, since the calculated cell, of 36 atoms, is nearly 6 copies of a smaller one, whose bands it folds together."]}, "run_times": {"relaxation_and_ground_state": ["The learned potential PET-OMat, first guess at the structure, which DFT may not use (18 atoms): 7 s on 4 vCPUs (Intel Xeon).", "r²SCAN+U single point, 53 runs (spin-polarised): from 10 s (18 atoms, 48 k-points, light settings) to 88 s (36 atoms, 96 k-points) on 16 vCPUs (AMD EPYC), summing to 21 min.", "r²SCAN+U single point (18 atoms, 48 k-points, light settings): 16 s on 4 vCPUs (AMD EPYC).", "r²SCAN+U relaxation, 5 runs (spin-polarised): from 30 s (18 atoms, 48 k-points, 5 steps) to 2.3 min (36 atoms, 96 k-points, 4 steps) on 16 vCPUs (AMD EPYC), summing to 6.9 min.", "r²SCAN+U single point with band energies, 2 runs (36 atoms, 96 k-points, spin-polarised): 2.8 min (bands at 61 k-points) and 3.4 min (bands at 122 k-points) on 16 vCPUs (AMD EPYC).", "Together these used 9.1 vCPU-hours."]}}